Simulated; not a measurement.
{"formula": "K8At5Br3", "space_group": "R-3m", "property": "point defect", "of": {"defect": "Br vacancy"}, "method": {"name": "r²SCAN+rVV10 supercell at one k-point, searched from several starting structures in PBEsol, corrected for its size, and set against HSE06's band edges", "program": "VASP 6.6.1, with our DFT code for the band edges and the permittivity, and pydefect 0.10.1 for the correction", "known_error": "Seven anion vacancies' levels were 0.6 eV from measured ones on average; formation energies were 0.5 eV off for Schottky and Frenkel pairs, nearly all in halides, and a like calculation of neutral oxygen vacancies was 0.8 eV off."}, "notes": ["Charges from +1 to −1 were calculated, in a supercell of 48 atoms whose images lie 9.8 Å apart. There, at one mean-value k-point, away from Γ, VASP relaxed seven defect structures with PBEsol, and then, with r²SCAN+rVV10, the best at each charge that the defect held. A relaxation stops, often at its first step in the second functional, once it is predicted to gain under 4 meV more in the first or 8 meV in the second, and that gain is counted. One that runs out of steps may have up to 50 meV left. The size correction (after Kumagai and Oba) uses a static permittivity of 5.1.", "The remaining notes are on the crystal's structure and ground state.", "Nearly all the compounds of At from which the hull is built are copies of like elements' compounds, so a missing competing phase is likelier than usual.", "Spin–orbit coupling, left out unless a result names it, is strong in At. In our r²SCAN tests it raised four astatides' formation energies by 0.2 eV per At atom, lowered KAtF₄'s by as much, and narrowed the astatides' gaps by up to 0.9 eV.", "The gap in r²SCAN+rVV10 is typically 20 to 30% too narrow, by our tests.", "With spin–orbit coupling a gap in r²SCAN+rVV10 is usually too narrow, so it needn't be nearer the real one than the gap without."], "caution": "Some of these results are doubtful; see the notes after them.", "structure": {"cell": {"a": 9.811, "c": 24.129}, "sites": [["K", "6c", 0, 0, 0.2579], ["K", "18h", 0.1609, 0.8391, 0.5891], ["At", "3a", 0, 0, 0], ["At", "3b", 0, 0, 0.5], ["At", "9d", 0.5, 0, 0.5], ["Br", "9e", 0.5, 0, 0]], "relaxed_in": "r²SCAN+rVV10", "starting_structure": "a guess, made by putting other elements into another crystal's structure, with its cell estimated from like compounds, by learned potentials and a fit to DFT's volumes"}, "values": {"host_band_gap_eV": 4.01, "stable_charges": [1, 0], "further_charges_may_be_stable": true, "transition_levels": [{"charges": "+1/0", "above_valence_band_eV": 2.96, "below_conduction_band_eV": 1.06}], "formation_energy_with_fermi_level_at_valence_band_top_eV": {"+1": -2.68, "0": 0.28, "-1": 4.49}, "formation_energy_with_fermi_level_in_mid_gap_eV": -0.67, "growth_for_these_energies": {"favours_the_defect": "most", "chemical_potentials_from_elements_at_0_K_eV": {"Br": -3.96}, "in_equilibrium_with": ["the phases into which the crystal would decompose, in its place", "elemental K", "solid KBr from the Materials Project"]}, "opposite_growth": {"chemical_potentials_from_elements_at_0_K_eV": {"Br": -1.08}, "in_equilibrium_with": ["the phases into which the crystal would decompose, in its place", "Br₂ gas at 1000 K and 1 bar"], "adds_to_formation_energy_eV": 2.88}, "unpaired_electrons": {"+1": 0, "0": 1}, "capture_of_a_carrier": {"charge_before": 0, "captures": "hole", "zero_phonon_line_eV": 2.96, "relaxation_energy_eV": 0.43, "mean_phonon_energy_meV": 14, "huang_rhys_factor": 29.4, "classical_barrier_to_nonradiative_capture_eV": 3.76, "emission_peak_if_radiative_eV": 2.53, "emission_width_at_300_K_eV": 0.35}}, "ground_state": {"method": "r²SCAN+rVV10", "program": "our DFT code", "energy_above_hull_meV_per_atom": 15, "magnetic_order": "none"}, "notes_on_the_results": {"notes": ["Aligned by the mean electrostatic potential, HSE06's valence-band top lies 0.32 eV below r²SCAN+rVV10's, and its conduction-band bottom 0.11 eV above r²SCAN+rVV10's, whose gap is 3.59 eV with the supercell's settings. These values leave out spin–orbit coupling, which narrows the ground state's gap by 0.81 eV. Unless it is said below, a deep level stays put while those edges move, so its depth changes by that edge's shift.", "No negative state was found to be stable in the gap (though the crossing (0/−1) lies only 0.19 eV inside the conduction band).", "At a charge of +1, its 6 nearest K (at first 3.36 Å away) move about 0.3 Å outwards. At a charge of 0, with one unpaired electron and 73% of the atoms' spin on six K, its 6 nearest K (at first 3.36 Å away) move about 0.1 Å outwards.", "These energies put the crystal 15 meV per atom above its competing phases of other formulas, which is within the functional's error, so it is taken as level with them, which narrows the chemical potentials' range or fixes them.", "At a charge of 0 the defect can capture a hole from the valence-band top, which frees 2.96 eV. The atoms then move, by 6.4 amu^½ Å in mass-weighted distance, and give 0.43 eV to phonons, so the emission peaks at 2.53 eV. Of that relaxation, 0.08 eV is the correction for the cell's size, mostly for the ions' polarisation beyond it. The motion and its forces are only those within the cell. By the forces that set off that motion, the phonons' mean energy is 14 meV, and so the Huang–Rhys factor is 29. That makes the band 0.18 eV wide at half its height in the cold, and 0.35 eV at 300 K. The two states' parabolas cross 3.8 eV up, which is the classical barrier to capture without light. Any error in HSE06's gap passes into these energies. Stiff modes rule the phonons' mean energy, so the Huang–Rhys factor is a lower bound. The hole is taken from its band's edge, though by this method it first traps itself in this crystal, by 0.66 eV, which would lower the zero-phonon line by as much. In our tests in GaN, this method's emission peaks were 0.15 to 0.9 eV too low.", "With the Fermi level at the valence-band top, At on Br's site and a distant vacancy of At together cost 0.9 eV less, so there this vacancy may turn into such a pair.", "Br₂ is taken as no richer than at 1000 K and 1 bar, and all else is at 0 K. With the Fermi level less than 2.68 eV above the valence-band top its energy is below zero, so it would form until it had pushed the Fermi level back.", "HSE06 often makes so wide a gap too narrow, by a few tenths of an eV or, in the widest, by over 2 eV, so levels may lie further from one edge or both than is given, and one just inside the true gap may be missed. The edges' error also passes into the formation energies of charged states, and of those with a shallow or localised carrier."]}, "run_times": {"this_property": ["Our DFT code, r²SCAN single point, 2 runs (16 atoms): 23 s (16 k-points) and 52 s (4×4×4 k-mesh) on 4 vCPUs (Intel Xeon).", "Our DFT code, r²SCAN single point with band energies (16 atoms, 16 k-points, bands at 26 k-points): 18 s on 16 vCPUs (Intel Xeon).", "Our DFT code, r²SCAN single point with band energies, 2 runs (16 atoms): 22 s (16 k-points, bands at 3 k-points) and 43 s (3×3×3 k-mesh, bands at 4 k-points) on 4 vCPUs (Intel Xeon).", "Our DFT code, HSE06 single point (16 atoms, 2×2×2 k-mesh): 39 s on 16 vCPUs (AMD EPYC).", "Our DFT code, r²SCAN DFPT Γ-point phonons, permittivity and Born charges with their ground state (16 atoms, 16 k-points, 144-point k-mesh for the field's response in a reduced basis): 12 min on 16 vCPUs (Intel Xeon).", "pydefect, finite-size charge corrections, 8 runs: 2 to 4 s each on 4 vCPUs, summing to 22 s.", "Its runs, timed or not, include those on the perfect crystal, and any on an element, but not those behind its hull of competing phases."]}}